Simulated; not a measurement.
{"formula": "NaLiB4O7", "space_group": "Fdd2", "property": "infrared spectrum", "method": {"name": "r²SCAN, from the harmonic vibrations at Γ and the Born charges", "program": "dft", "known_error": "In our tests of r²SCAN on 200 measured infrared and Raman lines of 41 crystals, half of the frequencies were within 1.6% and nine in ten within 7%, soft ones worst, but no intensity was compared with a measurement."}, "notes": ["By symmetry, the optical modes are 38A2, seen in Raman spectra alone; and 37A1 + 39B1 + 39B2, seen in both Raman and infrared spectra.", "Only a few kinds of bond are examined in naming a mode's motion, so it may also stretch others.", "The lines are at their harmonic, transverse frequencies. Stability away from Γ wasn't calculated. Intensities are areas, averaged over directions and for a mole of the formula as it's written. A relative one has the largest as 100, and is null where symmetry forbids the line. Brackets give the direction of the field that is absorbed. Only the main shares of the kinetic energy are given.", "The remaining notes are on the crystal's structure and ground state.", "The gap in r²SCAN is typically 20 to 30% too narrow, by our tests."], "values": {"infrared_active_lines": 115, "strongest_line_cm-1": 976, "its_intensity_km_per_mol": 1326, "total_intensity_km_per_mol": 10352, "highest_polar_longitudinal_frequency_cm-1": 1492, "lines": [{"frequency_cm-1": 65, "symmetry": "B1 (∥ a)", "relative_intensity": 0, "raman_active": true, "kinetic_energy": "Na 48%, O 40%"}, {"frequency_cm-1": 97, "symmetry": "A1 (∥ c)", "relative_intensity": 0, "raman_active": true, "kinetic_energy": "O 59%, B 23%, Na 17%"}, {"frequency_cm-1": 102, "symmetry": "B2 (∥ b)", "relative_intensity": 0, "raman_active": true, "kinetic_energy": "Na 42%, O 39%"}, {"frequency_cm-1": 111, "symmetry": "A2", "relative_intensity": null, "raman_active": true, "kinetic_energy": "Na 65%, O 33%"}, {"frequency_cm-1": 111, "symmetry": "B1 (∥ a)", "relative_intensity": 0, "raman_active": true, "kinetic_energy": "O 60%, B 25%"}, {"frequency_cm-1": 131, "symmetry": "B2 (∥ b)", "relative_intensity": 0, "raman_active": true, "kinetic_energy": "O 68%, Na 17%, B 15%"}, {"frequency_cm-1": 134, "symmetry": "B1 (∥ a)", "relative_intensity": 0, "raman_active": true, "kinetic_energy": "O 77%"}, {"frequency_cm-1": 134, "symmetry": "A1 (∥ c)", "relative_intensity": 4, "raman_active": true, "kinetic_energy": "Na 70%, O 22%"}, {"frequency_cm-1": 138, "symmetry": "B2 (∥ b)", "relative_intensity": 0, "raman_active": true, "kinetic_energy": "O 71%, Na 16%"}, {"frequency_cm-1": 148, "symmetry": "B2 (∥ b)", "relative_intensity": 0, "raman_active": true, "kinetic_energy": "O 65%"}, {"frequency_cm-1": 161, "symmetry": "B1 (∥ a)", "relative_intensity": 0, "raman_active": true, "kinetic_energy": "O 53%, Na 26%"}, {"frequency_cm-1": 166, "symmetry": "A1 (∥ c)", "relative_intensity": 0, "raman_active": true, "kinetic_energy": "O 54%, Na 35%"}, {"frequency_cm-1": 167, "symmetry": "B2 (∥ b)", "relative_intensity": 0, "raman_active": true, "kinetic_energy": "O 62%, Na 24%"}, {"frequency_cm-1": 172, "symmetry": "A2", "relative_intensity": null, "raman_active": true, "kinetic_energy": "O 50%, Na 41%"}, {"frequency_cm-1": 176, "symmetry": "B1 (∥ a)", "relative_intensity": 0, "raman_active": true, "kinetic_energy": "O 63%, Na 21%"}, {"frequency_cm-1": 176, "symmetry": "B2 (∥ b)", "relative_intensity": 0, "raman_active": true, "kinetic_energy": "Na 55%, O 37%"}, {"frequency_cm-1": 182, "symmetry": "A2", "relative_intensity": null, "raman_active": true, "kinetic_energy": "Na 77%"}, {"frequency_cm-1": 184, "symmetry": "A1 (∥ c)", "relative_intensity": 2, "raman_active": true, "kinetic_energy": "Na 63%, O 31%"}, {"frequency_cm-1": 192, "symmetry": "B2 (∥ b)", "relative_intensity": 2, "raman_active": true, "kinetic_energy": "O 52%, Na 32%"}, {"frequency_cm-1": 198, "symmetry": "A2", "relative_intensity": null, "raman_active": true, "kinetic_energy": "O 75%"}, {"frequency_cm-1": 201, "symmetry": "B1 (∥ a)", "relative_intensity": 3, "raman_active": true, "kinetic_energy": "Na 54%, O 34%"}, {"frequency_cm-1": 212, "symmetry": "A2", "relative_intensity": null, "raman_active": true, "kinetic_energy": "O 74%"}, {"frequency_cm-1": 217, "symmetry": "B1 (∥ a)", "relative_intensity": 0, "raman_active": true, "kinetic_energy": "O 58%, Na 30%"}, {"frequency_cm-1": 218, "symmetry": "A1 (∥ c)", "relative_intensity": 3, "raman_active": true, "kinetic_energy": "O 56%, Na 20%, Li 19%"}, {"frequency_cm-1": 225, "symmetry": "B2 (∥ b)", "relative_intensity": 4, "raman_active": true, "kinetic_energy": "Li 61%, O 20%"}, {"frequency_cm-1": 226, "symmetry": "A1 (∥ c)", "relative_intensity": 1, "raman_active": true, "kinetic_energy": "Li 42%, O 32%, Na 18%"}, {"frequency_cm-1": 228, "symmetry": "A2", "relative_intensity": null, "raman_active": true, "kinetic_energy": "O 65%, Na 23%"}, {"frequency_cm-1": 237, "symmetry": "A2", "relative_intensity": null, "raman_active": true, "kinetic_energy": "Na 47%, O 39%"}, {"frequency_cm-1": 238, "symmetry": "B1 (∥ a)", "relative_intensity": 0, "raman_active": true, "kinetic_energy": "Li 60%, O 24%"}, {"frequency_cm-1": 249, "symmetry": "B1 (∥ a)", "relative_intensity": 0, "raman_active": true, "kinetic_energy": "Na 58%, O 28%"}, {"frequency_cm-1": 254, "symmetry": "A1 (∥ c)", "relative_intensity": 0, "raman_active": true, "kinetic_energy": "O 58%, Na 17%, B 17%"}, {"frequency_cm-1": 258, "symmetry": "B2 (∥ b)", "relative_intensity": 7, "raman_active": true, "kinetic_energy": "Na 43%, O 40%"}, {"frequency_cm-1": 272, "symmetry": "B2 (∥ b)", "relative_intensity": 2, "raman_active": true, "kinetic_energy": "O 68%"}, {"frequency_cm-1": 277, "symmetry": "A2", "relative_intensity": null, "raman_active": true, "kinetic_energy": "Li 61%, O 32%"}, {"frequency_cm-1": 281, "symmetry": "A1 (∥ c)", "relative_intensity": 1, "raman_active": true, "kinetic_energy": "O 43%, Na 26%, Li 21%"}, {"frequency_cm-1": 283, "symmetry": "A2", "relative_intensity": null, "raman_active": true, "kinetic_energy": "O 71%, B 16%"}, {"frequency_cm-1": 295, "symmetry": "A1 (∥ c)", "relative_intensity": 0, "raman_active": true, "kinetic_energy": "O 80%"}, {"frequency_cm-1": 307, "symmetry": "B1 (∥ a)", "relative_intensity": 0, "raman_active": true, "kinetic_energy": "O 81%"}, {"frequency_cm-1": 312, "symmetry": "A2", "relative_intensity": null, "raman_active": true, "kinetic_energy": "O 66%, B 17%"}, {"frequency_cm-1": 312, "symmetry": "B2 (∥ b)", "relative_intensity": 0, "raman_active": true, "kinetic_energy": "O 67%, Na 16%"}, {"frequency_cm-1": 315, "symmetry": "A1 (∥ c)", "relative_intensity": 2, "raman_active": true, "kinetic_energy": "O 78%"}, {"frequency_cm-1": 342, "symmetry": "B2 (∥ b)", "relative_intensity": 0, "raman_active": true, "kinetic_energy": "O 83%"}, {"frequency_cm-1": 343, "symmetry": "B1 (∥ a)", "relative_intensity": 2, "raman_active": true, "kinetic_energy": "O 71%, Li 15%"}, {"frequency_cm-1": 344, "symmetry": "B1 (∥ a)", "relative_intensity": 0, "raman_active": true, "kinetic_energy": "O 70%, Li 21%"}, {"frequency_cm-1": 348, "symmetry": "A1 (∥ c)", "relative_intensity": 0, "raman_active": true, "kinetic_energy": "O 84%"}, {"frequency_cm-1": 348, "symmetry": "A2", "relative_intensity": null, "raman_active": true, "kinetic_energy": "O 55%, Li 25%"}, {"frequency_cm-1": 364, "symmetry": "B1 (∥ a)", "relative_intensity": 0, "raman_active": true, "kinetic_energy": "O 87%"}, {"frequency_cm-1": 374, "symmetry": "A1 (∥ c)", "relative_intensity": 2, "raman_active": true, "kinetic_energy": "O 52%, Li 40%"}, {"frequency_cm-1": 376, "symmetry": "A2", "relative_intensity": null, "raman_active": true, "kinetic_energy": "O 75%, B 22%"}, {"frequency_cm-1": 391, "symmetry": "B2 (∥ b)", "relative_intensity": 0, "raman_active": true, "kinetic_energy": "O 85%"}, {"frequency_cm-1": 398, "symmetry": "B2 (∥ b)", "relative_intensity": 2, "raman_active": true, "kinetic_energy": "Li 64%, O 32%"}, {"frequency_cm-1": 399, "symmetry": "B1 (∥ a)", "relative_intensity": 3, "raman_active": true, "kinetic_energy": "Li 67%, O 28%"}, {"frequency_cm-1": 401, "symmetry": "A2", "relative_intensity": null, "raman_active": true, "kinetic_energy": "Li 56%, O 38%"}, {"frequency_cm-1": 407, "symmetry": "A1 (∥ c)", "relative_intensity": 0, "raman_active": true, "kinetic_energy": "O 76%, B 15%"}, {"frequency_cm-1": 426, "symmetry": "B2 (∥ b)", "relative_intensity": 0, "raman_active": true, "kinetic_energy": "O 90%"}, {"frequency_cm-1": 427, "symmetry": "A1 (∥ c)", "relative_intensity": 1, "raman_active": true, "kinetic_energy": "O 61%, B 21%, Li 16%"}, {"frequency_cm-1": 436, "symmetry": "A2", "relative_intensity": null, "raman_active": true, "kinetic_energy": "O 68%, Li 18%"}, {"frequency_cm-1": 451, "symmetry": "A2", "relative_intensity": null, "raman_active": true, "kinetic_energy": "O 68%, Li 21%"}, {"frequency_cm-1": 458, "symmetry": "B1 (∥ a)", "relative_intensity": 2, "raman_active": true, "kinetic_energy": "O 62%, Li 33%"}, {"frequency_cm-1": 462, "symmetry": "A1 (∥ c)", "relative_intensity": 0, "raman_active": true, "kinetic_energy": "O 79%, B 20%"}, {"frequency_cm-1": 470, "symmetry": "A2", "relative_intensity": null, "raman_active": true, "kinetic_energy": "O 62%, Li 25%"}, {"frequency_cm-1": 472, "symmetry": "B2 (∥ b)", "relative_intensity": 0, "raman_active": true, "kinetic_energy": "Li 67%, O 29%"}, {"frequency_cm-1": 472, "symmetry": "A1 (∥ c)", "relative_intensity": 1, "raman_active": true, "kinetic_energy": "Li 53%, O 38%"}, {"frequency_cm-1": 484, "symmetry": "B1 (∥ a)", "relative_intensity": 3, "raman_active": true, "kinetic_energy": "O 73%, Li 22%"}, {"frequency_cm-1": 504, "symmetry": "B2 (∥ b)", "relative_intensity": 0, "raman_active": true, "kinetic_energy": "O 75%"}, {"frequency_cm-1": 504, "symmetry": "B1 (∥ a)", "relative_intensity": 0, "raman_active": true, "kinetic_energy": "O 81%, B 16%"}, {"frequency_cm-1": 509, "symmetry": "A1 (∥ c)", "relative_intensity": 4, "raman_active": true, "kinetic_energy": "O 64%, Li 19%, B 16%"}, {"frequency_cm-1": 510, "symmetry": "A2", "relative_intensity": null, "raman_active": true, "kinetic_energy": "O 76%"}, {"frequency_cm-1": 516, "symmetry": "B1 (∥ a)", "relative_intensity": 2, "raman_active": true, "kinetic_energy": "O 64%, Li 21%, B 15%"}, {"frequency_cm-1": 517, "symmetry": "A1 (∥ c)", "relative_intensity": 0, "raman_active": true, "kinetic_energy": "O 64%, Li 19%, B 17%"}, {"frequency_cm-1": 521, "symmetry": "B2 (∥ b)", "relative_intensity": 0, "raman_active": true, "kinetic_energy": "O 67%, B 23%"}, {"frequency_cm-1": 533, "symmetry": "A1 (∥ c)", "relative_intensity": 0, "raman_active": true, "kinetic_energy": "O 68%, B 21%"}, {"frequency_cm-1": 535, "symmetry": "A2", "relative_intensity": null, "raman_active": true, "kinetic_energy": "O 65%, B 29%"}, {"frequency_cm-1": 547, "symmetry": "B1 (∥ a)", "relative_intensity": 2, "raman_active": true, "kinetic_energy": "O 73%, B 22%"}, {"frequency_cm-1": 548, "symmetry": "A2", "relative_intensity": null, "raman_active": true, "kinetic_energy": "O 71%, B 29%"}, {"frequency_cm-1": 550, "symmetry": "B2 (∥ b)", "relative_intensity": 1, "raman_active": true, "kinetic_energy": "O 72%, B 26%"}, {"frequency_cm-1": 566, "symmetry": "A2", "relative_intensity": null, "raman_active": true, "kinetic_energy": "O 68%, Li 20%"}, {"frequency_cm-1": 605, "symmetry": "B1 (∥ a)", "relative_intensity": 0, "raman_active": true, "kinetic_energy": "O 64%, B 35%"}, {"frequency_cm-1": 617, "symmetry": "B2 (∥ b)", "relative_intensity": 0, "raman_active": true, "kinetic_energy": "O 63%, B 36%"}, {"frequency_cm-1": 640, "symmetry": "B1 (∥ a)", "relative_intensity": 0, "raman_active": true, "kinetic_energy": "O 63%, B 36%"}, {"frequency_cm-1": 653, "symmetry": "B2 (∥ b)", "relative_intensity": 4, "raman_active": true, "kinetic_energy": "O 61%, B 37%"}, {"frequency_cm-1": 654, "symmetry": "A2", "relative_intensity": null, "raman_active": true, "kinetic_energy": "O 55%, B 45%"}, {"frequency_cm-1": 658, "symmetry": "A2", "relative_intensity": null, "raman_active": true, "kinetic_energy": "O 50%, B 49%"}, {"frequency_cm-1": 663, "symmetry": "B2 (∥ b)", "relative_intensity": 1, "raman_active": true, "kinetic_energy": "O 57%, B 40%"}, {"frequency_cm-1": 677, "symmetry": "B1 (∥ a)", "relative_intensity": 0, "raman_active": true, "kinetic_energy": "O 49%, B 49%"}, {"frequency_cm-1": 679, "symmetry": "B2 (∥ b)", "relative_intensity": 4, "raman_active": true, "kinetic_energy": "O 57%, B 42%"}, {"frequency_cm-1": 681, "symmetry": "B1 (∥ a)", "relative_intensity": 4, "raman_active": true, "kinetic_energy": "B 57%, O 43%"}, {"frequency_cm-1": 684, "symmetry": "A1 (∥ c)", "relative_intensity": 5, "raman_active": true, "kinetic_energy": "B 57%, O 43%"}, {"frequency_cm-1": 700, "symmetry": "A1 (∥ c)", "relative_intensity": 0, "raman_active": true, "kinetic_energy": "B 59%, O 41%"}, {"frequency_cm-1": 704, "symmetry": "A2", "relative_intensity": null, "raman_active": true, "kinetic_energy": "B 61%, O 38%"}, {"frequency_cm-1": 710, "symmetry": "A1 (∥ c)", "relative_intensity": 0, "raman_active": true, "kinetic_energy": "O 72%, B 26%"}, {"frequency_cm-1": 713, "symmetry": "B1 (∥ a)", "relative_intensity": 1, "raman_active": true, "kinetic_energy": "B 51%, O 48%"}, {"frequency_cm-1": 714, "symmetry": "B2 (∥ b)", "relative_intensity": 0, "raman_active": true, "kinetic_energy": "O 51%, B 49%"}, {"frequency_cm-1": 718, "symmetry": "B2 (∥ b)", "relative_intensity": 0, "raman_active": true, "kinetic_energy": "O 56%, B 44%"}, {"frequency_cm-1": 726, "symmetry": "A1 (∥ c)", "relative_intensity": 0, "raman_active": true, "kinetic_energy": "O 52%, B 46%"}, {"frequency_cm-1": 727, "symmetry": "B1 (∥ a)", "relative_intensity": 3, "raman_active": true, "kinetic_energy": "O 83%, B 16%"}, {"frequency_cm-1": 731, "symmetry": "A2", "relative_intensity": null, "raman_active": true, "kinetic_energy": "B 61%, O 38%"}, {"frequency_cm-1": 762, "symmetry": "A1 (∥ c)", "relative_intensity": 3, "raman_active": true, "kinetic_energy": "O 90%"}, {"frequency_cm-1": 766, "symmetry": "B1 (∥ a)", "relative_intensity": 0, "raman_active": true, "kinetic_energy": "O 84%, B 15%"}, {"frequency_cm-1": 773, "symmetry": "B2 (∥ b)", "relative_intensity": 4, "raman_active": true, "kinetic_energy": "O 90%"}, {"frequency_cm-1": 781, "symmetry": "A2", "relative_intensity": null, "raman_active": true, "kinetic_energy": "O 91%"}, {"frequency_cm-1": 788, "symmetry": "B1 (∥ a)", "relative_intensity": 0, "raman_active": true, "kinetic_energy": "O 80%, B 20%"}, {"frequency_cm-1": 790, "symmetry": "A2", "relative_intensity": null, "raman_active": true, "kinetic_energy": "O 91%"}, {"frequency_cm-1": 792, "symmetry": "A1 (∥ c)", "relative_intensity": 7, "raman_active": true, "kinetic_energy": "O 83%, B 16%"}, {"frequency_cm-1": 809, "symmetry": "B2 (∥ b)", "relative_intensity": 3, "raman_active": true, "kinetic_energy": "O 70%, B 30%", "motion": "stretches B–O"}, {"frequency_cm-1": 835, "symmetry": "B1 (∥ a)", "relative_intensity": 2, "raman_active": true, "kinetic_energy": "B 62%, O 38%", "motion": "stretches B–O"}, {"frequency_cm-1": 848, "symmetry": "B2 (∥ b)", "relative_intensity": 12, "raman_active": true, "kinetic_energy": "B 52%, O 48%", "motion": "stretches B–O"}, {"frequency_cm-1": 849, "symmetry": "A1 (∥ c)", "relative_intensity": 3, "raman_active": true, "kinetic_energy": "B 62%, O 38%", "motion": "stretches B–O"}, {"frequency_cm-1": 861, "symmetry": "B2 (∥ b)", "relative_intensity": 0, "raman_active": true, "kinetic_energy": "B 50%, O 49%", "motion": "stretches B–O"}, {"frequency_cm-1": 867, "symmetry": "A2", "relative_intensity": null, "raman_active": true, "kinetic_energy": "O 60%, B 39%", "motion": "stretches B–O"}, {"frequency_cm-1": 875, "symmetry": "A1 (∥ c)", "relative_intensity": 1, "raman_active": true, "kinetic_energy": "B 64%, O 36%", "motion": "stretches B–O"}, {"frequency_cm-1": 880, "symmetry": "B1 (∥ a)", "relative_intensity": 38, "raman_active": true, "kinetic_energy": "B 59%, O 41%", "motion": "stretches B–O"}, {"frequency_cm-1": 890, "symmetry": "A2", "relative_intensity": null, "raman_active": true, "kinetic_energy": "O 69%, B 31%"}, {"frequency_cm-1": 904, "symmetry": "B1 (∥ a)", "relative_intensity": 19, "raman_active": true, "kinetic_energy": "B 72%, O 27%", "motion": "stretches B–O"}, {"frequency_cm-1": 909, "symmetry": "B2 (∥ b)", "relative_intensity": 54, "raman_active": true, "kinetic_energy": "B 73%, O 26%", "motion": "stretches B–O"}, {"frequency_cm-1": 910, "symmetry": "A2", "relative_intensity": null, "raman_active": true, "kinetic_energy": "B 54%, O 46%", "motion": "stretches B–O"}, {"frequency_cm-1": 916, "symmetry": "B1 (∥ a)", "relative_intensity": 11, "raman_active": true, "kinetic_energy": "O 71%, B 28%", "motion": "stretches B–O"}, {"frequency_cm-1": 918, "symmetry": "A2", "relative_intensity": null, "raman_active": true, "kinetic_energy": "O 54%, B 45%", "motion": "stretches B–O"}, {"frequency_cm-1": 926, "symmetry": "B2 (∥ b)", "relative_intensity": 0, "raman_active": true, "kinetic_energy": "O 70%, B 30%", "motion": "stretches B–O"}, {"frequency_cm-1": 938, "symmetry": "B1 (∥ a)", "relative_intensity": 44, "raman_active": true, "kinetic_energy": "B 66%, O 34%", "motion": "stretches B–O"}, {"frequency_cm-1": 946, "symmetry": "B2 (∥ b)", "relative_intensity": 2, "raman_active": true, "kinetic_energy": "O 56%, B 44%", "motion": "stretches B–O"}, {"frequency_cm-1": 954, "symmetry": "B2 (∥ b)", "relative_intensity": 73, "raman_active": true, "kinetic_energy": "B 56%, O 44%", "motion": "stretches B–O"}, {"frequency_cm-1": 956, "symmetry": "B1 (∥ a)", "relative_intensity": 10, "raman_active": true, "kinetic_energy": "O 65%, B 35%", "motion": "stretches B–O"}, {"frequency_cm-1": 976, "symmetry": "A1 (∥ c)", "relative_intensity": 100, "raman_active": true, "kinetic_energy": "B 76%, O 24%", "motion": "stretches B–O"}, {"frequency_cm-1": 997, "symmetry": "A1 (∥ c)", "relative_intensity": 8, "raman_active": true, "kinetic_energy": "B 63%, O 37%", "motion": "stretches B–O"}, {"frequency_cm-1": 1021, "symmetry": "A1 (∥ c)", "relative_intensity": 4, "raman_active": true, "kinetic_energy": "O 69%, B 31%", "motion": "stretches B–O"}, {"frequency_cm-1": 1030, "symmetry": "A1 (∥ c)", "relative_intensity": 2, "raman_active": true, "kinetic_energy": "O 69%, B 31%", "motion": "stretches B–O"}, {"frequency_cm-1": 1042, "symmetry": "A2", "relative_intensity": null, "raman_active": true, "kinetic_energy": "B 76%, O 23%", "motion": "stretches B–O"}, {"frequency_cm-1": 1081, "symmetry": "A2", "relative_intensity": null, "raman_active": true, "kinetic_energy": "B 76%, O 24%", "motion": "stretches B–O"}, {"frequency_cm-1": 1125, "symmetry": "B2 (∥ b)", "relative_intensity": 8, "raman_active": true, "kinetic_energy": "B 51%, O 49%", "motion": "stretches B–O"}, {"frequency_cm-1": 1128, "symmetry": "B1 (∥ a)", "relative_intensity": 0, "raman_active": true, "kinetic_energy": "O 60%, B 40%", "motion": "stretches B–O"}, {"frequency_cm-1": 1144, "symmetry": "B2 (∥ b)", "relative_intensity": 1, "raman_active": true, "kinetic_energy": "O 59%, B 40%", "motion": "stretches B–O"}, {"frequency_cm-1": 1148, "symmetry": "A1 (∥ c)", "relative_intensity": 0, "raman_active": true, "kinetic_energy": "B 59%, O 41%", "motion": "stretches B–O"}, {"frequency_cm-1": 1151, "symmetry": "B1 (∥ a)", "relative_intensity": 12, "raman_active": true, "kinetic_energy": "O 50%, B 50%", "motion": "stretches B–O"}, {"frequency_cm-1": 1155, "symmetry": "A1 (∥ c)", "relative_intensity": 2, "raman_active": true, "kinetic_energy": "O 50%, B 49%", "motion": "stretches B–O"}, {"frequency_cm-1": 1168, "symmetry": "A2", "relative_intensity": null, "raman_active": true, "kinetic_energy": "B 60%, O 40%", "motion": "stretches B–O"}, {"frequency_cm-1": 1212, "symmetry": "A2", "relative_intensity": null, "raman_active": true, "kinetic_energy": "B 58%, O 41%", "motion": "stretches B–O"}, {"frequency_cm-1": 1294, "symmetry": "A1 (∥ c)", "relative_intensity": 1, "raman_active": true, "kinetic_energy": "B 74%, O 26%", "motion": "stretches B–O"}, {"frequency_cm-1": 1308, "symmetry": "A1 (∥ c)", "relative_intensity": 0, "raman_active": true, "kinetic_energy": "B 75%, O 25%", "motion": "stretches B–O"}, {"frequency_cm-1": 1315, "symmetry": "B1 (∥ a)", "relative_intensity": 69, "raman_active": true, "kinetic_energy": "B 75%, O 25%", "motion": "stretches B–O"}, {"frequency_cm-1": 1335, "symmetry": "A2", "relative_intensity": null, "raman_active": true, "kinetic_energy": "B 76%, O 24%", "motion": "stretches B–O"}, {"frequency_cm-1": 1338, "symmetry": "B1 (∥ a)", "relative_intensity": 50, "raman_active": true, "kinetic_energy": "B 75%, O 24%", "motion": "stretches B–O"}, {"frequency_cm-1": 1339, "symmetry": "B2 (∥ b)", "relative_intensity": 38, "raman_active": true, "kinetic_energy": "B 73%, O 26%", "motion": "stretches B–O"}, {"frequency_cm-1": 1345, "symmetry": "B2 (∥ b)", "relative_intensity": 57, "raman_active": true, "kinetic_energy": "B 76%, O 24%", "motion": "stretches B–O"}, {"frequency_cm-1": 1349, "symmetry": "A2", "relative_intensity": null, "raman_active": true, "kinetic_energy": "B 76%, O 24%", "motion": "stretches B–O"}, {"frequency_cm-1": 1393, "symmetry": "A1 (∥ c)", "relative_intensity": 3, "raman_active": true, "kinetic_energy": "B 78%, O 22%", "motion": "stretches B–O"}, {"frequency_cm-1": 1400, "symmetry": "A1 (∥ c)", "relative_intensity": 27, "raman_active": true, "kinetic_energy": "B 79%, O 21%", "motion": "stretches B–O"}, {"frequency_cm-1": 1426, "symmetry": "B2 (∥ b)", "relative_intensity": 9, "raman_active": true, "kinetic_energy": "B 69%, O 31%", "motion": "stretches B–O"}, {"frequency_cm-1": 1432, "symmetry": "B1 (∥ a)", "relative_intensity": 0, "raman_active": true, "kinetic_energy": "B 67%, O 32%", "motion": "stretches B–O"}, {"frequency_cm-1": 1448, "symmetry": "B2 (∥ b)", "relative_intensity": 7, "raman_active": true, "kinetic_energy": "B 69%, O 31%", "motion": "stretches B–O"}, {"frequency_cm-1": 1465, "symmetry": "B1 (∥ a)", "relative_intensity": 3, "raman_active": true, "kinetic_energy": "B 69%, O 30%", "motion": "stretches B–O"}, {"frequency_cm-1": 1467, "symmetry": "A2", "relative_intensity": null, "raman_active": true, "kinetic_energy": "B 66%, O 34%", "motion": "stretches B–O"}, {"frequency_cm-1": 1504, "symmetry": "A2", "relative_intensity": null, "raman_active": true, "kinetic_energy": "B 67%, O 33%", "motion": "stretches B–O"}]}, "structure": {"cell": {"a": 13.223, "b": 14.228, "c": 10.164}, "sites": [["Na", "16b", 0.098, 0.2397, 0], ["Li", "16b", 0.0021, 0.3688, 0.753], ["B", "16b", 0.0349, 0.4235, 0.4691], ["B", "16b", 0.0445, 0.1204, 0.5681], ["B", "16b", 0.0873, 0.4741, 0.9506], ["B", "16b", 0.1226, 0.2939, 0.3366], ["O", "8a", 0, 0, 0.3668], ["O", "8a", 0, 0, 0.8852], ["O", "16b", 0.0394, 0.095, 0.0755], ["O", "16b", 0.0438, 0.3343, 0.3998], ["O", "16b", 0.0553, 0.3941, 0.0369], ["O", "16b", 0.0716, 0.2012, 0.6288], ["O", "16b", 0.1168, 0.0549, 0.5364], ["O", "16b", 0.1179, 0.2046, 0.2847]], "relaxed_in": "r²SCAN", "starting_structure": "a calculated one from the Materials Project"}, "ground_state": {"method": "r²SCAN", "program": "dft", "energy_above_hull_meV_per_atom": 0, "magnetic_order": "none"}, "notes_on_the_results": {"notes": ["The Born charges, as means over directions and each element's atoms, are 1.10 for Na, 1.09 for Li, 2.22 for B and −1.58 for O. A line's dipole needn't follow from the mean Born charges, since their principal values run from 0.78 to 3.06 for B and from −2.85 to −0.81 for O."]}, "run_times": {"this_property": ["r²SCAN DFPT Γ-point phonons, permittivity and Born charges with their ground state (52 atoms, 3×3×3 k-mesh, further k-points of its own for the field's response): 5.2 min on 16 vCPUs (Intel Xeon)."]}}